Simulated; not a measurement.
{"material": "Au(111) on W₂C(101) (ζ-Fe₂N structure)", "family": "metal films on conducting carbides and nitrides", "design": {"metal": "Au(111)", "substrate": "W2C(101)"}, "interface": "Au(111) on W₂C(101) (ζ-Fe₂N structure)", "metal_structure": "fcc", "model": "A clean film on a clean face, at 0 K. It is strained to a common cell with at least six of its atoms to a layer, and never to a smaller one or a multiple of that, even where the two lattices match, so it usually meets the face at many different sites. The work of adhesion is the work to part them, or twice the metal's surface energy if that is less. The contact angle follows from it by the Young–Dupré equation.", "method": "r²SCAN+rVV10 with PAW at 450 eV, in the DFT code. The learned potential PET-MAD searched for the face's reconstruction and the film's placing, and DFT relaxed the lowest that it found, with the ceramic's lower half held and the film's outer layers rigid. There is no dipole correction. Each material's crystal and surface energy, and an insulator's band edges, were calculated once beforehand, and aren't among this design's timed runs.", "check_against_measurements": {"summary": "The work of adhesion was compared with published wetting, mostly read at second hand (Samsonov 1980, Xiao 1996, Nicholas 1998, Frage 2002, and others). Nearly all is of liquid drops, whose works were divided by 0.78, the median ratio of the liquids' measured tensions to the calculated surface energies. Only six pairs on these crystals were scored, too few for a verdict. Changes between Ag, Cu, Co and Ni on TiN were 0.89 J/m² off, against 1.68 for predicting none. The one change of substrate was 2.7 J/m² off, against a single doubtful angle for Co on ZrN, so the least change is supported only for a change of metal. On TiN and TiC, Ag, Cu, Co and Sn came out 0.5 to 1.2 J/m² too high. Pairs that reacted in the laboratory or were disputed were left out, though some are allowed here, such as Co on TiC. The angle was not scored, and the height is unchecked. Those six are all on the rock salt structure. Two that were found later, Cu on Mo₂C and Ag on Ti₂SnC, were missed by 0.1 and 0.2 J/m². The second was calculated to wet fully, so its value is just twice silver's surface energy. The other structures are unchecked, as are films of Sb, Bi and compounds.", "properties": {"work of adhesion": {"bar": "missed, with an error in a change of 1.30 J/m² where at most 0.45 was allowed, on 4 independent changes where 8 were needed", "least_change_taken_as_resolved": "1.5 J/m²"}}}, "caution": "Some of these results are doubtful; see the notes after them.", "work_of_adhesion_J_per_m2": 2.45, "work_to_part_J_per_m2": 2.93, "work_to_part_before_sides_relax_J_per_m2": 3.67, "work_to_part_by_PET_MAD_J_per_m2": 2.23, "given_back_as_sides_relax_J_per_m2": {"film": 0.47, "ceramic": 0.27}, "contact_angle_degrees": 0, "metal_surface_energy_J_per_m2": 1.22, "ceramic_surface_energy_mean_of_both_faces_J_per_m2": 3.32, "first_layer_above_highest_ceramic_atom_angstrom": 1.96, "first_layer_to_nearest_ceramic_atom": {"Au–W": {"least_angstrom": 2.68, "mean_angstrom": 2.83, "film_atoms": 12, "film_atoms_near_the_least": 11, "near_means_within_angstrom": 0.35}, "Au–C": {"least_angstrom": 2.22, "mean_angstrom": 2.94, "film_atoms": 12, "film_atoms_near_the_least": 4, "near_means_within_angstrom": 0.35}}, "in_the_top_angstrom_of_a_cell_of_the_bare_face": "2 C and 4 W", "area_angstrom2": 85.1, "film_principal_strains": [0.0458, -0.069], "angle_as_laid_between_film_shortest_in_plane_bond_and_face_shortest_repeat_degrees": 0.0, "k_mesh": [4, 2, 1], "crystals": ["W₂C is indexed in Pbcn, with a = 4.710 Å, b = 6.064 Å, c = 5.195 Å, as DFT relaxed it. It started from the Materials Project's entry mp-2034, which PET-MAD relaxed first."], "structure_relaxed_by_PET_MAD": {"cell_angstrom": [[0.0, 6.064, 0.0], [-14.025, 0.0, 0.0], [0.0, 0.0, 29.764]], "elements": ["W", "W", "W", "W", "C", "C", "C", "C", "W", "W", "W", "W", "W", "W", "W", "W", "C", "C", "C", "C", "W", "W", "W", "W", "W", "W", "W", "W", "C", "C", "C", "C", "W", "W", "W", "W", "W", "W", "W", "W", "C", "C", "C", "C", "W", "W", "W", "W", "W", "W", "W", "W", "C", "C", "C", "C", "W", "W", "W", "W", "W", "W", "W", "W", "C", "C", "C", "C", "W", "W", "W", "W", "Au", "Au", "Au", "Au", "Au", "Au", "Au", "Au", "Au", "Au", "Au", "Au", "Au", "Au", "Au", "Au", "Au", "Au", "Au", "Au", "Au", "Au", "Au", "Au", "Au", "Au", "Au", "Au", "Au", "Au", "Au", "Au", "Au", "Au", "Au", "Au", "Au", "Au", "Au", "Au", "Au", "Au", "Au", "Au", "Au", "Au", "Au", "Au"], "positions_angstrom": [[-6.372, 2.267, 5.741], [-13.385, 2.267, 5.741], [-6.339, 5.299, 5.764], [-13.352, 5.299, 5.764], [-1.356, 5.298, 5.712], [-8.369, 5.298, 5.712], [-4.879, 3.778, 5.5], [-11.891, 3.778, 5.5], [-3.344, 5.158, 6.175], [-10.357, 5.158, 6.175], [-3.362, 2.391, 6.168], [-10.374, 2.391, 6.168], [-1.201, 3.766, 7.194], [-8.213, 3.766, 7.194], [-1.197, 0.742, 7.227], [-8.21, 0.742, 7.227], [-3.292, 0.749, 7.456], [-10.305, 0.749, 7.456], [-8.389, 2.243, 5.686], [-1.377, 2.243, 5.686], [-5.376, 0.762, 7.699], [-12.389, 0.762, 7.699], [-5.358, 3.75, 7.8], [-12.371, 3.75, 7.8], [-3.115, 2.262, 8.934], [-10.128, 2.262, 8.934], [-3.112, 5.309, 8.939], [-10.125, 5.309, 8.939], [-1.658, 3.768, 9.224], [-8.67, 3.768, 9.224], [-5.175, 5.33, 9.216], [-12.188, 5.33, 9.216], [-0.227, 5.319, 9.477], [-7.24, 5.319, 9.477], [-0.185, 2.287, 9.523], [-7.198, 2.287, 9.523], [-5.056, 3.779, 10.688], [-12.071, 3.757, 10.642], [-4.993, 0.732, 10.746], [-12.01, 0.731, 10.715], [-0.097, 0.733, 10.939], [-7.089, 0.73, 10.956], [-3.606, 2.299, 11.04], [-10.592, 2.29, 10.985], [-2.191, 0.755, 11.28], [-9.179, 0.738, 11.244], [-2.141, 3.792, 11.29], [-9.119, 3.782, 11.288], [-6.971, 2.284, 12.377], [-13.984, 2.259, 12.388], [-6.936, 5.351, 12.514], [-13.966, 5.311, 12.446], [-2.025, 5.321, 12.788], [-9.019, 5.306, 12.777], [-5.531, 3.791, 12.774], [-12.542, 3.76, 12.701], [-4.105, 5.338, 13.022], [-11.111, 5.291, 12.885], [-4.039, 2.328, 13.126], [-11.037, 2.314, 13.028], [-1.72, 3.673, 14.08], [-8.86, 3.674, 14.113], [-1.902, 0.879, 14.132], [-8.945, 0.858, 14.121], [-0.336, 2.19, 14.598], [-7.432, 2.197, 14.507], [-3.938, 0.759, 14.534], [-11.024, 0.723, 14.357], [-5.958, 0.732, 14.684], [-13.016, 0.607, 14.599], [-6.202, 3.802, 14.744], [-13.094, 3.815, 14.688], [-12.717, 3.819, 17.342], [-12.732, 6.868, 17.28], [-14.988, 5.337, 16.228], [-17.736, 3.836, 15.846], [-15.387, 8.596, 16.874], [-17.456, 6.724, 16.802], [-19.948, 5.331, 17.02], [-22.421, 3.897, 16.927], [-19.87, 8.37, 17.094], [-22.493, 6.784, 16.911], [-10.704, 5.183, 15.855], [-10.673, 8.476, 15.977], [-10.976, 3.817, 19.478], [-10.982, 6.864, 19.428], [-13.394, 5.352, 19.558], [-15.728, 3.85, 19.308], [-13.418, 8.355, 19.561], [-15.718, 6.812, 19.101], [-18.037, 5.324, 19.314], [-20.376, 3.82, 19.458], [-18.013, 8.367, 19.35], [-20.375, 6.848, 19.451], [-22.714, 5.342, 19.409], [-22.705, 8.365, 19.323], [-9.386, 3.819, 21.897], [-9.386, 6.851, 21.897], [-11.724, 5.335, 21.897], [-14.062, 3.819, 21.897], [-11.724, 8.367, 21.897], [-14.062, 6.851, 21.897], [-16.399, 5.335, 21.897], [-18.737, 3.819, 21.897], [-16.399, 8.367, 21.897], [-18.737, 6.851, 21.897], [-21.074, 5.335, 21.897], [-21.074, 8.367, 21.897], [-12.503, 3.819, 24.264], [-12.503, 6.851, 24.264], [-14.841, 5.335, 24.264], [-17.178, 3.819, 24.264], [-14.841, 8.367, 24.264], [-17.178, 6.851, 24.264], [-19.516, 5.335, 24.264], [-21.853, 3.819, 24.264], [-19.516, 8.367, 24.264], [-21.853, 6.851, 24.264], [-10.166, 5.335, 24.264], [-10.166, 8.367, 24.264]]}, "structure_relaxed_by_DFT": {"cell_angstrom": [[0.0, 6.064, 0.0], [-14.025, 0.0, 0.0], [0.0, 0.0, 29.764]], "elements": ["W", "W", "W", "W", "C", "C", "C", "C", "W", "W", "W", "W", "W", "W", "W", "W", "C", "C", "C", "C", "W", "W", "W", "W", "W", "W", "W", "W", "C", "C", "C", "C", "W", "W", "W", "W", "W", "W", "W", "W", "C", "C", "C", "C", "W", "W", "W", "W", "W", "W", "W", "W", "C", "C", "C", "C", "W", "W", "W", "W", "W", "W", "W", "W", "C", "C", "C", "C", "W", "W", "W", "W", "Au", "Au", "Au", "Au", "Au", "Au", "Au", "Au", "Au", "Au", "Au", "Au", "Au", "Au", "Au", "Au", "Au", "Au", "Au", "Au", "Au", "Au", "Au", "Au", "Au", "Au", "Au", "Au", "Au", "Au", "Au", "Au", "Au", "Au", "Au", "Au", "Au", "Au", "Au", "Au", "Au", "Au", "Au", "Au", "Au", "Au", "Au", "Au"], "positions_angstrom": [[-6.372, 2.267, 5.741], [-13.385, 2.267, 5.741], [-6.339, 5.299, 5.764], [-13.352, 5.299, 5.764], [-1.356, 5.298, 5.712], [-8.369, 5.298, 5.712], [-4.879, 3.778, 5.5], [-11.891, 3.778, 5.5], [-3.344, 5.158, 6.175], [-10.357, 5.158, 6.175], [-3.362, 2.391, 6.168], [-10.374, 2.391, 6.168], [-1.201, 3.766, 7.194], [-8.213, 3.766, 7.194], [-1.197, 0.742, 7.227], [-8.21, 0.742, 7.227], [-3.292, 0.749, 7.456], [-10.305, 0.749, 7.456], [-8.389, 2.243, 5.686], [-1.377, 2.243, 5.686], [-5.376, 0.762, 7.699], [-12.389, 0.762, 7.699], [-5.358, 3.75, 7.8], [-12.371, 3.75, 7.8], [-3.115, 2.262, 8.934], [-10.128, 2.262, 8.934], [-3.112, 5.309, 8.939], [-10.125, 5.309, 8.939], [-1.658, 3.768, 9.224], [-8.67, 3.768, 9.224], [-5.175, 5.33, 9.216], [-12.188, 5.33, 9.216], [-0.227, 5.319, 9.477], [-7.24, 5.319, 9.477], [-0.185, 2.287, 9.523], [-7.198, 2.287, 9.523], [-5.038, 3.769, 10.673], [-12.051, 3.749, 10.637], [-4.986, 0.723, 10.746], [-12.007, 0.732, 10.719], [-0.083, 0.741, 10.938], [-7.084, 0.735, 10.954], [-3.592, 2.291, 11.052], [-10.583, 2.287, 11.012], [-2.169, 0.751, 11.248], [-9.172, 0.733, 11.226], [-2.146, 3.806, 11.279], [-9.126, 3.799, 11.28], [-7.003, 2.315, 12.359], [-14.006, 2.291, 12.368], [-6.946, 5.362, 12.497], [-13.968, 5.338, 12.446], [-2.015, 5.343, 12.763], [-9.011, 5.331, 12.766], [-5.534, 3.811, 12.717], [-12.561, 3.79, 12.656], [-4.11, 5.382, 12.968], [-11.106, 5.335, 12.891], [-4.036, 2.37, 13.121], [-11.047, 2.368, 13.048], [-1.78, 3.69, 14.049], [-8.849, 3.679, 14.086], [-1.907, 0.872, 14.122], [-8.924, 0.881, 14.1], [-0.388, 2.213, 14.634], [-7.416, 2.209, 14.534], [-3.897, 0.739, 14.54], [-10.97, 0.749, 14.393], [-5.915, 0.748, 14.602], [-12.982, 0.689, 14.516], [-6.088, 3.712, 14.695], [-13.103, 3.768, 14.626], [-12.692, 3.791, 17.27], [-12.742, 6.845, 17.192], [-14.947, 5.313, 16.177], [-17.65, 3.81, 16.007], [-15.254, 8.549, 16.87], [-17.388, 6.712, 16.739], [-19.95, 5.33, 16.904], [-22.372, 3.866, 16.872], [-19.82, 8.304, 17.053], [-22.552, 6.711, 16.882], [-10.714, 5.134, 15.815], [-10.604, 8.443, 16.028], [-10.956, 3.775, 19.38], [-10.966, 6.836, 19.315], [-13.366, 5.327, 19.452], [-15.712, 3.834, 19.253], [-13.409, 8.324, 19.453], [-15.708, 6.769, 19.049], [-18.028, 5.287, 19.196], [-20.359, 3.797, 19.33], [-17.991, 8.344, 19.276], [-20.355, 6.805, 19.347], [-22.704, 5.305, 19.343], [-22.677, 8.332, 19.226], [-9.347, 3.792, 21.74], [-9.347, 6.824, 21.74], [-11.684, 5.308, 21.74], [-14.022, 3.792, 21.74], [-11.684, 8.34, 21.74], [-14.022, 6.824, 21.74], [-16.359, 5.308, 21.74], [-18.697, 3.792, 21.74], [-16.359, 8.34, 21.74], [-18.697, 6.824, 21.74], [-21.034, 5.308, 21.74], [-21.034, 8.34, 21.74], [-12.463, 3.792, 24.107], [-12.463, 6.824, 24.107], [-14.801, 5.308, 24.107], [-17.138, 3.792, 24.107], [-14.801, 8.34, 24.107], [-17.138, 6.824, 24.107], [-19.476, 5.308, 24.107], [-21.814, 3.792, 24.107], [-19.476, 8.34, 24.107], [-21.814, 6.824, 24.107], [-10.126, 5.308, 24.107], [-10.126, 8.34, 24.107]]}, "work_of_adhesion_is_capped": "The calculated work to part is larger than the metal's own work of cohesion, so the work of adhesion is the latter. The work to part is the interface's, and a margin of under about 0.1 J/m² doesn't settle which would break first.", "notes_on_the_results": {"warnings": ["The first layer has been pulled out of shape. For 1 of its 12 Au, the nearest atom of the film's other layers is 3.82 Å away, against 2.83 Å as it was laid. Parting the film just behind that layer wasn't calculated.", "In every placing that PET-MAD tried, some atom left its layer, so this interface is not abrupt."]}, "run_times": ["search of a film's placings with PET-MAD (120 atoms): 105 s on 16 vCPUs (AMD EPYC).", "r²SCAN+rVV10 relaxation of a slab, 5 runs (48 to 120 atoms): 48 to 616 s each on 16 vCPUs (AMD EPYC)."]}